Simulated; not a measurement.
{"formula": "CuP2O6", "space_group": "C2/c", "property": "orbital make-up of the electronic states", "method": {"name": "r²SCAN, with Löwdin's projections of the states", "program": "our DFT code", "known_error": "In our tests on 61 crystals, our DFT code and VASP agreed within 0.05 eV on a centre and 1 point on a share nine times in ten, but another choice of orbitals often changes a share by 10 to 60% of itself, and typically moves a centre by 0.1 eV, or by 0.3 for an early metal's d and 0.7 for a metal's p."}, "notes": ["Our DFT code projects the states on free atoms' orbitals, made orthogonal by Löwdin's method, and our own script averages over energy, so counts and shares are approximate.", "A shell's centre is the mean energy of the middle 80% of its filled states, over all its element's atoms, and its marks are the means around their 10% and 90% points. Its count includes its share of the bonds, so a formally empty shell has one too.", "Energies are from the valence-band top, and states are counted down to −12 eV. A shell may have gaps between its marks, so its centre is a mean and needn't be a level. Weight in a distant band can pull a mark far out, and the centre too.", "The shares of the highest filled and the lowest empty state are means over any states that are degenerate with them. Those within 0.3 eV can differ, since a flatter band nearby can outweigh that state.", "The rest of the states lies in shells that aren't named, such as most elements' outer s, or in no orbital, as between the atoms. Most metals' empty p shells aren't projected on, so their neighbours' counts and shares take in part of that weight.", "The remaining notes are on the crystal's structure and ground state.", "r²SCAN can choose the wrong magnetic order, or give one to a crystal that really has none."], "caution": "Some of these results are doubtful; see the notes after them.", "values": {"filled_shells": {"Cu 3d": {"electrons_per_atom": 9.2, "centre_eV": -1.81, "lower_mark_eV": -4.6, "upper_mark_eV": -0.5}, "P 3p": {"electrons_per_atom": 1.1, "centre_eV": -6.62, "lower_mark_eV": -10.6, "upper_mark_eV": -2.5}, "O 2p": {"electrons_per_atom": 4.9, "centre_eV": -4.01, "lower_mark_eV": -7.9, "upper_mark_eV": -1.4}}, "shares_within_0.3_eV_of_the_valence_band_top_percent": {"Cu 3d": 72, "O 2p": 22, "P 3p": 1, "the rest": 4}, "shares_within_0.3_eV_of_the_conduction_band_bottom_percent": {"Cu 3d": 70, "O 2p": 20, "P 3p": 2, "the rest": 8}, "shares_of_the_highest_filled_state_percent": {"Cu 3d": 71, "O 2p": 24, "P 3p": 1, "the rest": 4}, "shares_of_the_lowest_empty_state_percent": {"Cu 3d": 71, "O 2p": 19, "P 3p": 2, "the rest": 8}}, "structure": {"cell": {"a": 12.777, "b": 8.054, "c": 9.526, "beta": 118.61}, "sites": [["Cu", "4c", 0.25, 0.25, 0], ["Cu", "4e", 0, 0.5544, 0.25], ["P", "8f", 0.0113, 0.2432, 0.4769], ["P", "8f", 0.1865, 0.0052, 0.1959], ["O", "8f", 0.0364, 0.2674, 0.9078], ["O", "8f", 0.0451, 0.3882, 0.4127], ["O", "8f", 0.0823, 0.1329, 0.1685], ["O", "8f", 0.125, 0.1245, 0.5528], ["O", "8f", 0.2196, 0.4078, 0.8284], ["O", "8f", 0.2263, 0.0705, 0.8542]], "relaxed_in": "r²SCAN", "starting_structure": "a measured one from the Crystallography Open Database"}, "ground_state": {"method": "r²SCAN", "program": "our DFT code", "energy_above_hull_meV_per_atom": 0, "magnetic_order": "antiferromagnetic", "kind_of_order_is_decided_in_this_method": false}, "notes_on_the_results": {"notes": ["What a shell has below the lowest energy that is counted, as in the 2s bands of N, O and F, is left out, so its count can be short. That limit may run through a band here, so the marks and centres of P 3p may depend on it.", "The remaining notes are on the crystal's structure and ground state.", "The magnetic order is undecided, since the lowest states are too close to rank with confidence.", "The gap depends on the order: in r²SCAN and on the same k-points, another state, with a net moment of 0.5 μB per formula unit, has a gap that is 0.06 eV narrower.", "Without a U, the gap in r²SCAN of a compound with moments on an open d shell can be several times too narrow."]}, "run_times": {"this_property": ["Our DFT code, r²SCAN single point with density of states (36 atoms, 4×4×4 k-mesh, 9×9×9 k-mesh for the density of states, spin-polarised): 11 min on 16 vCPUs (AMD EPYC)."]}}